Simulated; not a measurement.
{"formula": "Sb4O5Cl2", "space_group": "P2_1/c", "property": "phonon spectrum", "method": {"name": "harmonic phonons by finite displacements in r²SCAN+rVV10", "program": "Our DFT code for the forces and phonopy 4.13 for the interpolation, with our own scripts for the force constants and sums", "known_error": "In our tests of r²SCAN, 11 of 136 crystals with a measured structure had an imaginary mode, and in 7 crystals whose lowest mode was at 20i to 73i cm⁻¹, VASP's lay within 9 cm⁻¹ of it."}, "notes": ["The force constants are from frozen waves at 8 distinct wavevectors, on a superlattice that is at least 10 Å across.", "The LO–TO splitting is from Born charges and ε∞ found by perturbation theory in our DFT code with r²SCAN.", "The optical frequencies at Γ are without the shift of the longitudinal modes.", "The zone's boundary is listed only where a wave doubles the cell.", "The dispersion's lines are in the reciprocal axes of the conventional cell, and run from Γ up to the wave that doubles the primitive cell. A point with * is interpolated, which is least sure for the lowest branches, and can make a real mode imaginary. At ζ = 0 the longitudinal modes have their shift for that direction.", "A negative frequency is an imaginary one.", "Wavevectors q are in the reciprocal axes of the conventional cell.", "The values leave out spin–orbit coupling.", "The remaining notes are on the crystal's structure and ground state.", "The gap in r²SCAN+rVV10 is typically 20 to 30% too narrow, by our tests.", "With spin–orbit coupling a gap in r²SCAN+rVV10 is usually too narrow, so it needn't be nearer the real one than the gap without."], "caution": "Some of these results are doubtful; see the notes after them.", "values": {"has_imaginary_modes": true, "most_imaginary_frequency_cm-1": -27, "most_imaginary_at": "q = (1/2, 0, 0)", "highest_frequency_cm-1": 880, "optical_frequencies_at_gamma_cm-1": [11, 25, 31, 43, 45, 53, 73, 74, 79, 88, 92, 93, 95, 99, 109, 111, 114, 114, 115, 127, 128, 132, 137, 144, 146, 147, 167, 172, 172, 174, 176, 196, 196, 205, 210, 234, 252, 254, 263, 264, 270, 279, 296, 300, 323, 349, 362, 374, 381, 470, 471, 487, 494, 513, 591, 599, 610, 674, 681, 698, 716, 843, 850], "highest_longitudinal_frequency_at_gamma_cm-1": 880, "frequencies_at_zone_boundary_cm-1": {"q = (1/2, 0, 0)": [-27, -4, 31, 34, 37, 44, 50, 57, 63, 69, 73, 85, 87, 88, 94, 94, 98, 102, 107, 107, 108, 113, 115, 130, 131, 135, 145, 149, 165, 171, 175, 178, 178, 178, 197, 203, 203, 214, 237, 251, 254, 264, 267, 270, 279, 297, 300, 324, 343, 366, 379, 394, 470, 478, 486, 510, 533, 575, 600, 609, 639, 688, 717, 736, 849, 856], "q = (0, 0, 1/2)": [9, 9, 20, 20, 29, 29, 51, 51, 56, 56, 75, 75, 88, 88, 96, 96, 109, 109, 110, 110, 121, 121, 131, 131, 132, 132, 146, 146, 149, 149, 175, 175, 183, 183, 207, 207, 222, 222, 236, 236, 262, 262, 265, 265, 293, 293, 319, 319, 355, 355, 381, 381, 471, 471, 491, 491, 595, 595, 608, 608, 677, 677, 711, 711, 851, 851], "q = (1/2, 0, 1/2)": [23, 23, 41, 41, 47, 47, 51, 51, 55, 55, 80, 80, 88, 88, 91, 91, 101, 101, 105, 105, 110, 110, 120, 120, 140, 140, 142, 142, 155, 155, 178, 178, 182, 182, 207, 207, 224, 224, 226, 226, 261, 261, 266, 266, 295, 295, 310, 310, 354, 354, 388, 388, 472, 472, 509, 509, 543, 543, 604, 604, 664, 664, 729, 729, 852, 852], "q = (1/2, 1/2, 1/2)": [35, 35, 48, 48, 49, 49, 61, 61, 71, 71, 80, 80, 86, 86, 96, 96, 101, 101, 112, 112, 123, 123, 128, 128, 133, 133, 147, 147, 158, 158, 174, 174, 184, 184, 199, 199, 223, 223, 236, 236, 245, 245, 251, 251, 297, 297, 300, 300, 356, 356, 367, 367, 480, 480, 508, 508, 543, 543, 610, 610, 680, 680, 699, 699, 860, 860], "q = (1/2, 1/2, 0)": [39, 39, 48, 48, 52, 52, 62, 62, 76, 76, 78, 78, 85, 85, 89, 89, 104, 104, 109, 109, 122, 122, 128, 128, 137, 137, 143, 143, 163, 163, 172, 172, 182, 182, 202, 202, 222, 222, 234, 234, 244, 244, 255, 255, 288, 288, 312, 312, 348, 348, 372, 372, 477, 477, 523, 523, 529, 529, 612, 612, 679, 679, 699, 699, 860, 860], "q = (0, 1/2, 0)": [41, 41, 44, 44, 63, 63, 66, 66, 72, 72, 81, 81, 85, 85, 94, 94, 101, 101, 110, 110, 111, 111, 122, 122, 147, 147, 150, 150, 166, 166, 176, 176, 188, 188, 203, 203, 220, 220, 234, 234, 240, 240, 253, 253, 289, 289, 312, 312, 348, 348, 370, 370, 478, 478, 526, 526, 535, 535, 611, 611, 682, 682, 702, 702, 865, 865], "q = (0, 1/2, 1/2)": [41, 41, 51, 51, 56, 56, 64, 64, 75, 75, 83, 83, 85, 85, 97, 97, 99, 99, 108, 108, 111, 111, 125, 125, 140, 140, 151, 151, 171, 171, 174, 174, 189, 189, 202, 202, 223, 223, 233, 233, 244, 244, 248, 248, 298, 298, 299, 299, 355, 355, 366, 366, 482, 482, 509, 509, 551, 551, 609, 609, 682, 682, 702, 702, 865, 865]}, "dispersion_cm-1": {"(ζ, 0, 0)": {"ζ = 0": [0, 0, 0, 11, 31, 31, 45, 50, 53, 73, 74, 79, 92, 93, 94, 95, 99, 110, 111, 114, 114, 116, 127, 132, 137, 144, 146, 147, 165, 171, 172, 172, 176, 192, 196, 200, 205, 210, 235, 252, 254, 263, 264, 270, 279, 296, 301, 323, 349, 362, 381, 381, 470, 471, 487, 511, 533, 591, 599, 610, 674, 681, 716, 727, 850, 861], "ζ = 1/4*": [-16, 13, 18, 27, 28, 33, 41, 54, 59, 68, 76, 82, 86, 90, 96, 97, 105, 105, 109, 110, 110, 116, 125, 129, 134, 138, 139, 150, 165, 172, 173, 174, 178, 184, 197, 202, 204, 212, 236, 249, 256, 264, 265, 270, 279, 296, 300, 324, 347, 364, 380, 387, 470, 473, 488, 511, 533, 583, 600, 609, 656, 684, 723, 726, 850, 859], "ζ = 1/2": [-27, -4, 31, 34, 37, 44, 50, 57, 63, 69, 73, 85, 87, 88, 94, 94, 98, 102, 107, 107, 108, 113, 115, 130, 131, 135, 145, 149, 165, 171, 175, 178, 178, 178, 197, 203, 203, 214, 237, 251, 254, 264, 267, 270, 279, 297, 300, 324, 343, 366, 379, 394, 470, 478, 486, 510, 533, 575, 600, 609, 639, 688, 717, 736, 849, 856]}, "(0, ζ, 0)": {"ζ = 0": [0, 0, 0, 11, 25, 31, 43, 46, 53, 74, 74, 79, 87, 92, 93, 95, 99, 109, 111, 114, 115, 115, 127, 128, 137, 144, 146, 147, 166, 167, 172, 174, 176, 187, 196, 196, 205, 210, 235, 254, 260, 263, 264, 270, 279, 296, 300, 323, 350, 362, 374, 381, 470, 487, 494, 513, 540, 599, 609, 629, 674, 681, 698, 716, 843, 880], "ζ = 5/24*": [-22, 13, 25, 31, 48, 52, 53, 59, 74, 74, 76, 86, 87, 91, 95, 95, 102, 107, 112, 112, 114, 117, 126, 126, 135, 138, 140, 151, 155, 158, 178, 179, 184, 193, 201, 202, 205, 207, 236, 245, 246, 258, 259, 275, 277, 295, 302, 320, 348, 363, 365, 377, 472, 483, 511, 518, 539, 559, 613, 648, 654, 689, 698, 712, 854, 875], "ζ = 1/4*": [-19, 5, 29, 35, 48, 54, 58, 63, 73, 75, 82, 87, 87, 92, 97, 98, 100, 105, 111, 113, 114, 117, 125, 125, 130, 136, 140, 150, 156, 163, 177, 178, 186, 196, 199, 201, 207, 208, 236, 243, 244, 256, 257, 272, 279, 294, 304, 318, 348, 360, 365, 376, 473, 482, 514, 521, 538, 553, 611, 641, 660, 692, 696, 711, 856, 873], "ζ = 1/2": [41, 41, 44, 44, 63, 63, 66, 66, 72, 72, 81, 81, 85, 85, 94, 94, 101, 101, 110, 110, 111, 111, 122, 122, 147, 147, 150, 150, 166, 166, 176, 176, 188, 188, 203, 203, 220, 220, 234, 234, 240, 240, 253, 253, 289, 289, 312, 312, 348, 348, 370, 370, 478, 478, 526, 526, 535, 535, 611, 611, 682, 682, 702, 702, 865, 865]}, "(0, 0, ζ)": {"ζ = 0": [0, 0, 0, 11, 27, 31, 45, 45, 53, 73, 74, 79, 92, 93, 94, 95, 99, 111, 112, 114, 114, 122, 127, 132, 132, 137, 144, 146, 147, 168, 172, 172, 176, 194, 196, 205, 210, 228, 235, 252, 254, 263, 264, 270, 291, 296, 313, 323, 349, 362, 381, 381, 470, 471, 487, 496, 591, 599, 608, 610, 674, 681, 706, 716, 850, 851], "ζ = 1/4*": [4, 11, 16, 21, 28, 28, 40, 49, 55, 68, 75, 78, 88, 90, 95, 97, 102, 108, 112, 115, 118, 122, 128, 132, 133, 136, 144, 146, 147, 157, 172, 180, 180, 183, 206, 208, 211, 229, 231, 245, 260, 262, 263, 268, 292, 295, 315, 322, 351, 360, 381, 381, 470, 471, 489, 494, 592, 598, 608, 609, 675, 680, 707, 714, 850, 851], "ζ = 1/2": [9, 9, 20, 20, 29, 29, 51, 51, 56, 56, 75, 75, 88, 88, 96, 96, 109, 109, 110, 110, 121, 121, 131, 131, 132, 132, 146, 146, 149, 149, 175, 175, 183, 183, 207, 207, 222, 222, 236, 236, 262, 262, 265, 265, 293, 293, 319, 319, 355, 355, 381, 381, 471, 471, 491, 491, 595, 595, 608, 608, 677, 677, 711, 711, 851, 851]}}, "density_of_states": {"bin_width_cm-1": 50, "percent_of_modes": [7, 16, 18, 10, 10, 8, 4, 5, 0, 4, 4, 1, 3, 3, 3, 0, 0, 3], "percent_imaginary": 0.9}, "mean_frequency_cm-1": null, "zero_point_energy_meV_per_atom": null, "vibrational_entropy_J_per_K_mol_atoms": null, "isochoric_heat_capacity_J_per_K_mol_atoms": null}, "structure": {"cell": {"a": 6.246, "b": 5.135, "c": 13.42, "beta": 98.51}, "sites": [["Sb", "4e", 0.1874, 0.223, 0.5536], ["Sb", "4e", 0.2074, 0.6143, 0.8001], ["O", "2a", 0, 0, 0], ["O", "4e", 0.0708, 0.0072, 0.4186], ["O", "4e", 0.0728, 0.1632, 0.2098], ["Cl", "4e", 0.4879, 0.2073, 0.885]], "relaxed_in": "r²SCAN+rVV10", "starting_structure": "a measured one from the Crystallography Open Database"}, "ground_state": {"method": "r²SCAN+rVV10", "program": "our DFT code", "energy_above_hull_meV_per_atom": 0, "magnetic_order": "none"}, "notes_on_the_results": {"notes": ["There are imaginary modes at 1 of the 8 wavevectors that were calculated. The lowest calculated mode is 27i cm⁻¹ at q = (1/2, 0, 0). It has 58% of its kinetic energy on O, 23% on Sb and 19% on Cl. O moves furthest. So the crystal would distort at 0 K, unless zero-point motion prevents it. Heat can make such a structure stable, which harmonic phonons can't show.", "The sums over the modes don't count as values, since they need every mode to be real. With every imaginary mode, which is 0.9% of all, taken as a real one of the same size, the sums over the zone give a mean frequency of 262 cm⁻¹, a zero-point energy of 48.7 meV per atom, and at 298 K an entropy of 30.5 and a heat capacity of 21.0 J/(K·mol of atoms). The lowest gap in the spectrum runs from 324 to 339 cm⁻¹."]}, "run_times": {"this_property": ["Our DFT code, r²SCAN+rVV10 single point, 159 runs: from 14 s (22 atoms, 64 k-points) to 50 s (44 atoms, 32 k-points) on 16 vCPUs, summing to 80 min.", "Our DFT code, r²SCAN DFPT permittivity and Born charges with their ground state (22 atoms, 24 k-points, further k-points of its own for the field's response): 33 s on 16 vCPUs (AMD EPYC).", "phonopy, phonon spectrum and thermal properties from given force constants (22 atoms): 5 s on 4 vCPUs (AMD EPYC).", "phonopy, phonon density of states from given force constants (22 atoms): 2 s on 4 vCPUs (AMD EPYC).", "phonopy, phonon dispersion from given force constants (22 atoms): 1 s on 4 vCPUs (AMD EPYC).", "Together these used 21 vCPU-hours."]}}